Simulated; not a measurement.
{"formula": "Na2PbPuI8", "space_group": "P2/m", "property": "magnetic ground state among collinear orders", "method": {"name": "r²SCAN+U (U = 1 eV on Pu)", "program": "dft", "known_error": "Our tests don't give its error for the magnetic order of a compound of Np or Pu, and it can choose the wrong order, or give one to a crystal that really has none."}, "notes": ["The moments are spins alone, and a site's is that within a sphere whose radius is about 0.4 of its atom's shortest bond.", "A label such as I2 counts that element's sites, in the structure's order.", "The values with spin–orbit coupling rest on a further run, with no atom moved and the spins started along c. All the others leave it out. A small change in an actinide's spin doesn't show that the coupling matters little.", "The moments on plutonium are the spins alone, without the orbital moment, which opposes the spin and is usually as large or larger. The real moments on plutonium, and their order, may be quite different, or they may vanish. With five 5f electrons plutonium's real moment is about 1 μB at most, and with six it is zero, so a larger spin here doesn't mean a larger real moment.", "The ground state's band edges weren't searched for again with spin–orbit coupling, so its gap with that may be too wide. The ground state's two gaps alone don't show whether spin–orbit coupling has inverted the bands.", "Without spin–orbit coupling, the gap in r²SCAN+U of a compound of Pb, Bi or Po can be far wider than the real one, as it is in PbTe and Bi₂Te₃.", "With spin–orbit coupling a gap in r²SCAN+U is usually too narrow, unless the bands are inverted, so it needn't be nearer the real one than the gap without."], "caution": "Some of these results are doubtful; see the notes after them.", "values": {"magnetic_order": "antiferromagnetic", "kind_of_order_is_decided_in_this_method": true, "net_moment_μB_per_formula_unit": 0.0, "site_moments_μB": {"Pu": [4.45, -4.45], "I2": [0.07, -0.07], "I3": [0.06, -0.06]}, "with_spin_orbit": {"sizes_of_spin_moments_μB": {"Pu": 4.24}}, "without_it_on_the_same_k_points": {"sizes_of_spin_moments_μB": {"Pu": 4.45}}, "list_of_orders": [{"order": "the ground state's order (spins opposed in none of the Pu–Pu pairs at 7.33 Å, all at 7.59 Å and all at 9.27 Å)", "energy_meV_per_magnetic_atom": -2.4}, {"order": "spins opposed in none of the Pu–Pu pairs at 7.33 Å, all at 7.59 Å and none at 9.27 Å", "energy_meV_per_magnetic_atom": -2.1}, {"order": "spins opposed in all of the Pu–Pu pairs at 7.33 Å, all at 7.59 Å and all at 9.27 Å", "energy_meV_per_magnetic_atom": -1.6}, {"order": "spins opposed in all of the Pu–Pu pairs at 7.33 Å, all at 7.59 Å and none at 9.27 Å", "energy_meV_per_magnetic_atom": -1.3}, {"order": "parallel spins", "energy_meV_per_magnetic_atom": 0}]}, "structure": {"cell": {"a": 7.33, "b": 9.273, "c": 7.589, "beta": 92.85}, "sites": [["Na", "2i", 0, 0.243, 0], ["Pb", "1g", 0.5, 0, 0.5], ["Pu", "1h", 0.5, 0.5, 0.5], ["I", "2m", 0.2466, 0, 0.1522], ["I", "2n", 0.2495, 0.5, 0.1729], ["I", "4o", 0.262, 0.2683, 0.6511]], "relaxed_in": "r²SCAN+U (U = 1 eV on Pu)", "starting_structure": "a calculated one from the Alexandria database"}, "ground_state": {"method": "r²SCAN+U", "program": "dft", "energy_above_hull_meV_per_atom": 73}, "notes_on_the_results": {"notes": ["By their coarse meshes of k-points, the list's energies can be several meV off.", "Spins are parallel out to 7.33 Å, and opposed in all of the Pu–Pu pairs at 7.59 Å and in all at 9.27 Å. The spins form alternating (011) layers, 5.9 Å apart. With its spins parallel, the net moment is 4.00 μB per formula unit, which counts the spin outside the spheres too.", "This is the lowest state found from eight collinear starts. The list's distances and energies, per Pu, are from rougher runs with fewer k-points, on the structure relaxed from parallel spins. With the full k-points, and relaxed only where that promised a gain, this state lies 2.3 meV per Pu below parallel spins. Relaxing this order promised next to no gain, so its structure is the one to which the parallel start relaxed. The list leaves out further states, from −0.3 up.", "The electrons with a U may settle in several states, and this is the lowest that a search found in this cell."]}}